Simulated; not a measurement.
{"formula": "Sc6C2PS3", "space_group": "C2/m", "property": "optical response and colour of a metal", "method": {"name": "r²SCAN", "program": "dft", "known_error": "In our tests on 21 metals, its reflectance near 633 nm missed the measured one by 4 percentage points in the median, but by 19 to 28 in copper, TiN and AuAl₂, and in an earlier test by 38 in VN."}, "notes": ["The spectrum is that of independent particles, without local fields or spin–orbit coupling. The free electrons' damping isn't calculated, but taken as 0.1 eV. The transitions between bands are smeared by 0.1 eV, and their lifetimes, which would smooth peaks and dips, are left out.", "A reflectance is a flat surface's at normal incidence, and the colour is that of its mirror reflection in daylight. They and ε are means over polarisations. The film is free-standing and has that mean ε, and the sunlight is AM1.5G. The sphere is far smaller than the wavelength, and a value for a range is a mean over photon energy.", "The lowest plasmon is taken as the first energy at which ε₁ rises through zero with an ε₂ under 2, or under 5 if that zero is sharp. The strongest peak of energy loss can lie far higher."], "structure": {"cell": {"a": 6.156, "b": 10.652, "c": 6.308, "beta": 109.08}, "sites": [["Sc", "4i", 0.2865, 0, 0.785], ["Sc", "8j", 0.2482, 0.3205, 0.7833], ["C", "4g", 0, 0.333, 0], ["P", "2a", 0, 0, 0], ["S", "2d", 0, 0.5, 0.5], ["S", "4h", 0, 0.1616, 0.5]], "relaxed_in": "r²SCAN", "starting_structure": "a calculated one from the Alexandria database"}, "values": {"unscreened_plasma_energy_of_free_electrons_eV": 3.21, "least_unscreened_plasma_energy_over_polarisations_eV": 2.94, "polarisation_of_plasmon_and_onset": "in the direction in which the crystal conducts best", "lowest_plasmon_eV": 1.06, "interband_onset_eV": null, "width_of_clear_window_above_plasmon_eV": 0.61, "reflectance_percent": {"450 nm": 36, "550 nm": 38, "633 nm": 37, "650 nm": 36}, "permittivity_at_633_nm": {"ε1": 15, "ε2": 6.1}, "interband_ε2": {"0.5 eV": 3.7, "0.75 eV": 0.94, "1 eV": 0.34, "1.25 eV": 0.15, "1.5 eV": 0.12, "2 eV": 7.0, "3 eV": 8.9, "5 eV": 8.3}, "colour_CIELAB": {"L*": 68, "a*": -1, "b*": 2, "C*": 2}, "sunlight_absorbed_by_an_opaque_piece_percent": 64, "daylight_through_a_10_nm_film_percent": 38, "width_of_hyperbolic_range_eV": 0.0, "absorption_of_a_small_sphere_in_water_um2_per_um3": {"400 to 700 nm": 10, "700 to 1350 nm": 5.9}, "mean_interband_ε2_from_800_to_2500_nm": 0.7}, "ground_state": {"method": "r²SCAN", "program": "dft", "energy_above_hull_meV_per_atom": 16, "magnetic_order": "none"}, "notes_on_the_results": {"notes": ["The free electrons' plasma energy is 3.21 eV (3.4 nearly perpendicular to the bc plane, 3.2 along b and 2.9 at 7° from c). The plasmon is given for light polarised in the direction in which the crystal conducts best. With the transitions between bands, the lowest plasmon lies at 1.06 eV, where that polarisation's ε₁ rises through zero and ε₂, with the free electrons' part, is 1.2.", "Up to 8 eV, the mean ε₂ of the transitions between bands has a local peak of 10 at 2.6 eV. For light polarised in the direction in which the crystal conducts best, the ε₂ of the transitions between bands is already over 1 at 0.3 eV, the lowest energy that is looked at, so no onset is given. But it falls under 1 higher up. Counting only energies below 5 eV, it stays there longest from 0.64 eV, and that stretch ends at 1.66 eV. It stays under 1 from the plasmon up to 1.66 eV, which is a clear window of 0.61 eV.", "Between 0.5 and 5 eV, a small sphere of it in water absorbs with its most prominent peak at 0.95 eV, where its cross-section for each volume is 41 μm² per μm³ and ε is −3.1 + 1.6i for the polarisation that absorbs most. The sphere's plasmon needs ε₁ near −3.5 and a small ε₂.", "From 6.14 eV to 7.47 eV, ε₁ is negative for one polarisation and positive for another, and that is the widest of several such stretches. But to count as hyperbolic it has to be larger in size than ε₂ in both, and no such range is 0.05 eV wide. Within that stretch it comes nearest at 6.61 eV, where ε is −0.80 + 6.9i along b and 0.80 + 7.1i nearly perpendicular to the ab plane."]}, "run_times": {"this_property": ["r²SCAN single point with independent-particle optics (12 atoms, 288 k-points, 140 bands, k·p interpolation between the k-points): 43 s on 16 vCPUs (AMD EPYC)."]}}